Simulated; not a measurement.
{"formula": "Sc2Ir5B2P", "space_group": "P4/mbm", "property": "Mössbauer parameters", "of": {"nucleus": "193Ir"}, "method": {"name": "r²SCAN", "program": "dft", "known_error": "These runs use's own PAW data, which differ from the ground state's."}, "notes": ["Spin–orbit coupling is left out, which can move the gradients at and beside Ir. In our tests it moved some heavy elements' by next to nothing, and Bi's in Bi₂Se₃ by over half.", "The line was fitted to shifts from −2.26 to +0.26 mm/s, so one outside that range may be further off."], "structure": {"cell": {"a": 9.119, "c": 3.161}, "sites": [["Sc", "4g", 0.1747, 0.6747, 0], ["Ir", "2c", 0, 0.5, 0.5], ["Ir", "8j", 0.0712, 0.212, 0.5], ["B", "4g", 0.3755, 0.8755, 0], ["P", "2a", 0, 0, 0]], "relaxed_in": "r²SCAN", "starting_structure": "a calculated one from the Alexandria database"}, "values": {"sites": {"Ir1": {"isomer_shift_mm_per_s": 0.31, "quadrupole_splitting_mm_per_s": 2.26, "Vzz_1e21_V_per_m2": 13.4, "asymmetry": 0.78, "Vzz_axis": "along c"}, "Ir2": {"isomer_shift_mm_per_s": -0.27, "quadrupole_splitting_mm_per_s": 2.28, "Vzz_1e21_V_per_m2": 13.8, "asymmetry": 0.64, "Vzz_axis": "along c"}}, "mean_isomer_shift_mm_per_s": -0.15}, "ground_state": {"method": "r²SCAN", "program": "dft", "energy_above_hull_meV_per_atom": 70, "magnetic_order": "none"}, "notes_on_the_results": {"notes": ["The parameters are for atoms at rest. Velocities are for the γ ray of 73 keV. The splitting has the sign of eQVzz, for the ground level's tabulated quadrupole moment Q of +751 mb (Stone, IAEA, INDC(NDS)-0833, 2021). A site's number counts its element's sites in the structure's order.", "By Löwdin's projections in the DFT code, Ir1's d orbitals hold 7.90 electrons, and dxy + dx²−y² − (dxz + dyz)/2 − dz² is −0.01, with z along the axis of Vzz; Ir2's d orbitals hold 7.98 electrons, and dxy + dx²−y² − (dxz + dyz)/2 − dz² is −0.04, with z along the axis of Vzz. These counts move charge from anions to cations, so they compare only between sites with like neighbours, and to about 0.03 electron. A positive imbalance makes Vzz more positive, but uneven p orbitals, which aren't counted, often outweigh it.", "The isomer shift is against Ir metal, from the density at the nucleus by a straight line that is fitted to the measured shifts of 7 sites. So few sites make the known error itself unsure, and five of them are complex ions, which we calculated in salts of our own choice."]}, "run_times": {"this_property": ["r²SCAN single point with electric field gradients (20 atoms, 700 k-points): 1.9 min on 4 vCPUs (Intel Xeon).", "r²SCAN single point with electric field gradients on a coarser k-mesh as a check (20 atoms, 324 k-points): 28 s on 4 vCPUs (Intel Xeon).", "r²SCAN single point (20 atoms, 324 k-points): 9 s on 16 vCPUs (AMD EPYC).", "Together these used 12 vCPU-minutes."]}}